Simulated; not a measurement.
{"formula": "RhTe2", "space_group": "Pa-3", "property": "electric field gradients and quadrupole couplings", "method": {"name": "r²SCAN", "program": "dft", "known_error": "In our tests on 74 crystals, 83 quadrupole couplings of various elements lay typically 10% from the measured ones, and within 25% four times in five, though small ones can be far off."}, "notes": ["The gradients are for atoms at rest. Vzz is the tensor's principal value of largest size.", "Spin–orbit coupling is left out, which can move the gradients at and beside Te. In our tests it moved some heavy elements' by next to nothing, and Bi's in Bi₂Se₃ by over half.", "The remaining notes are on the crystal's structure and ground state.", "A real form can lie above another if it is made at high pressure or temperature. DFT can also misrank two forms, as r²SCAN puts rutile above anatase, and hcp Co above bcc."], "caution": "Some of these results are doubtful; see the notes after them.", "values": {"sites": {"Rh": {"Vzz_1e21_V_per_m2": -2.69, "asymmetry": 0.0, "Vzz_axis": "along ⟨111⟩"}, "Te": {"Vzz_1e21_V_per_m2": 17.1, "asymmetry": 0.0}}}, "structure": {"cell": {"a": 6.499}, "sites": [["Rh", "4a", 0, 0, 0], ["Te", "8c", 0.3687, 0.3687, 0.3687]], "relaxed_in": "r²SCAN", "starting_structure": "a measured one from the Crystallography Open Database"}, "ground_state": {"method": "r²SCAN", "program": "dft", "energy_above_hull_meV_per_atom": 37, "magnetic_order": "none"}, "notes_on_the_results": {"notes": ["Among the atoms of Rh, Vzz lies along 4 different directions.", "By Löwdin's projections, Rh's d orbitals hold 8.42 electrons, and dxy + dx²−y² − (dxz + dyz)/2 − dz² is −0.10, with z along the axis of Vzz. These counts move charge from anions to cations, so they compare only between sites with like neighbours, and to about 0.03 electron. A positive imbalance makes Vzz more positive, but uneven p orbitals, which aren't counted, often outweigh it.", "At Te, a coarser mesh of k-points may change the gradient by up to a quarter, or by 0.04 × 10²¹ V/m² where it is small.", "The remaining notes are on the crystal's structure and ground state.", "The crystal lies 37 meV per atom above another structure of this formula, one built by analogy with a form of IrTe₂, in space group C2/m."]}, "run_times": {"this_property": ["r²SCAN single point with electric field gradients, 2 runs (12 atoms): 14 s (432 k-points) and 20 s (686 k-points) on 4 vCPUs (AMD EPYC).", "r²SCAN single point (12 atoms, 432 k-points): 22 s on 4 vCPUs (AMD EPYC).", "Together these used 3.7 vCPU-minutes."]}}